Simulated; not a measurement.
{"formula": "TeO1.875S0.125", "space_group": "P4_12_12", "property": "random alloy", "of": {"alloy": "Te(O1-xSx)2", "x": 0.062}, "method": {"name": "r²SCAN on a special quasirandom cell of 120 atoms, at 0 K and without the entropy of mixing; the gap is HSE06's without spin–orbit coupling, self-consistent on one k-point, plus what a dense mesh adds in the end members, and with degenerate band edges averaged", "program": "The DFT code, and icet 4.0 for the arrangement", "known_error": "In our tests on 150 semiconductors to which it gave 1 to 4 eV, HSE06 missed the measured gap by 0.3 eV on average, and was up to about 1 eV too narrow in ionic ones."}, "notes": ["The gap with spin–orbit coupling is HSE06's, less the 0.09 eV that the coupling takes from the end members' gaps in r²SCAN, in proportion.", "In our tests two codes' mixing energies differed by up to 1.3 meV per atom, which here would be 0.03 eV in the interaction parameter.", "The cell holds only 5 S atoms, so it is a rough stand-in for a random alloy.", "The distances are means over each shared site's 2 nearest atoms.", "Coordinates of k are in the reciprocal axes of the conventional cell."], "structure": {"cell": {"a": 4.942, "c": 7.857}, "sites": [["Te", "4a", 0.036, 0.036, 0], [{"O": 0.938, "S": 0.062}, "8b", 0.1387, 0.2689, 0.1822]], "relaxed_in": "r²SCAN", "starting_structure": "one between the relaxed TeO2 and TeS2, both begun in the structure of TeO2, which is a measured one from the Crystallography Open Database"}, "values": {"band_gap_eV": 3.46, "band_gap_with_spin_orbit_eV": 3.37, "gap_type": null, "bowing_at_this_x_eV": null, "end_members_gaps_in_this_structure_eV": {"TeO2": 4.16, "TeS2": 1.73}, "mixing_energy_meV_per_atom": 29.1, "interaction_parameter_eV_per_shared_site": 0.745, "formation_energy_eV_per_atom": -0.951, "density_g_per_cm3": 5.6, "volume_Å3_per_atom": 15.98, "volume_above_vegards_law_percent": 1.8, "mean_nearest_neighbour_distances_Å": {"Te–O": 2.01, "Te–S": 2.47}}, "ground_state": {"method": "r²SCAN", "program": "dft", "energy_above_hull_meV_per_atom": 83}, "notes_on_the_results": {"notes": ["The valence top has only 20% of its weight near k = (0.33, 0, 0). So the gap is neither direct nor indirect, and may be that of an impurity level within TeO2's gap.", "The bowing has no value, since a band edge is unlike the end members'. Taken as they stand, the gaps would give 9.66 eV.", "That figure is of the gap from near k = (0.33, 0, 0) to near k = (0.24, 0.24, 0), which is 4.16 eV in TeO2 and 1.95 in TeS2.", "By a learned potential, TeS2 would distort in this structure and gain 35 meV per atom. Its energy and volume leave that out, while the alloy's cell was free to distort, so the mixing energy may be too low, and the departure from Vegard's law may be the distortion's.", "Among measured and predicted phases the hull is of TeO2 (P4_32_12), Te2SO7 (Pmn2_1) and Te, and lies 54 meV per atom below the end members in this structure, from which the mixing energy is taken.", "The structure is the supercell's average, in TeO2's symmetry, and the atoms lie up to 0.66 Å from its sites. A learned potential took the relaxation's first steps, and DFT finished it.", "The formation energy is relative to trigonal Te, O₂ molecules and orthorhombic S₈."]}, "run_times": {"this_property": ["r²SCAN single point, 3 runs (12 atoms): from 3 s (36 k-points) to 8 s (216 k-points) on 4 vCPUs (AMD EPYC), summing to 18 s.", "r²SCAN relaxation (12 atoms, 75 k-points, 7 steps): 8 s on 4 vCPUs (AMD EPYC).", "r²SCAN single point with band energies, 3 runs (12 atoms, 75 k-points): from 6 s (bands at 13 k-points) to 10 s (bands at 60 k-points) on 4 vCPUs (AMD EPYC), summing to 25 s.", "r²SCAN+SOC single point with band energies (12 atoms, 36 k-points, bands at 14 k-points): 6 s on 16 vCPUs (AMD EPYC).", "The learned potential PET-MAD, first guess at the structure, which DFT may not use (12 atoms): 31 s on 4 vCPUs (AMD EPYC).", "r²SCAN single point, 5 runs (12 atoms): from 10 s (36 k-points, spin-polarised) to 53 s (80 k-points) on 4 vCPUs, summing to 1.9 min.", "r²SCAN relaxation, 3 runs (12 atoms, 36 k-points): from 11 s (2 steps) to 35 s (8 steps) on 4 vCPUs (Intel Xeon), summing to 69 s.", "r²SCAN relaxation (120 atoms, 2×2×2 k-mesh, 8 steps): 3.9 min on 16 vCPUs (Intel Xeon).", "r²SCAN single point with band energies, 5 runs (12 atoms): from 8 s (10 k-points, bands at 5 k-points) to 28 s (36 k-points, bands at 33 k-points) on 4 vCPUs (Intel Xeon), summing to 1.7 min.", "r²SCAN single point with band energies (120 atoms, 1 k-point, bands at 12 k-points): 99 s on 16 vCPUs (Intel Xeon).", "The learned potential PET-MAD, relaxations of the shaken end members, with the choice of their supercell (120 atoms): 7.2 min on 4 vCPUs (AMD EPYC).", "HSE06 single point with band energies, 4 runs (12 atoms, bands at 5 k-points): from 16 s (10 k-points) to 56 s (75 k-points) on 16 vCPUs, summing to 2.1 min.", "icet and the learned potential PET-MAD, search for a special quasirandom structure, and its relaxation to start DFT from (120 atoms): 7.2 min on 4 vCPUs (AMD EPYC).", "r²SCAN+SOC single point with band energies, 2 runs (12 atoms, 10 k-points, bands at 5 k-points): 21 to 38 s each on 4 vCPUs (Intel Xeon).", "HSE06 single point with unfolded bands (120 atoms, 1 k-point, bands at 4 k-points): 27 min on 32 vCPUs (Intel Xeon).", "Together these used 18 vCPU-hours.", "Of these, the runs added for a random alloy's supercell (methods run: r²SCAN, a learned potential, HSE06, r²SCAN+SOC) used 18 vCPU-hours.", "A calculation may also rest on runs that weren't added for it.", "Its runs, timed or not, include those on its pure end members."]}}